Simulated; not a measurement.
{"title": "A matched pair for the selective deposition of Mo: MoO₂Cl₂, with BuPO₃H₂ as the inhibitor, on Mo(110) and on AlN", "precursor": "MoO₂Cl₂ [dichlorodioxomolybdenum]", "inhibitor": "BuPO₃H₂ [butylphosphonic acid]", "co-reactant": "H₂ [hydrogen]", "series": ["Selective deposition: MoO₂Cl₂ [dichlorodioxomolybdenum], after each inhibitor, on two surfaces. The first is bare Mo(110), and the second is AlN(0001), with NH₂ on three in four of the top Al atoms and NH₃ on the rest", "Selective deposition: MoO₂Cl₂ [dichlorodioxomolybdenum], after BuPO₃H₂ [butylphosphonic acid], on two surfaces. The first is bare Mo(110), and the second is each member in turn"], "method": "Plane-wave PAW DFT, on periodic slabs. Learned potentials quenched any glass and proposed the poses and paths, and r²SCAN+rVV10 refined the lowest, so it gives the structures, bond lengths and charges. The other functionals' energies are single points on those structures, with hybrids only where the slab has a gap. A lower pose or path may exist, and only a few sorts of first reaction were searched. On a layer those were up to three sorts at what is left of the surface, and one attack on the inhibitor.", "known_errors": "Such calculations failed our test of whether they predict a measured selectivity. A kinetic rule, which we fixed beforehand, turned their energies into a call of growth on one surface, on the other, or with no selectivity. It was right for 22 of 50 published cases (44%), where always saying “no selectivity” is right for 25. Of the 25 selective cases it got 6 and had 3 backwards, and it called 9 of the other 25 selective. Where all the functionals agreed it was right for 19 of 38. On 24 further cases it got 11, as does that same guess. This tests the slabs, the energies and that rule together, and says nothing of any one energy's accuracy. The simpler comparisons of rates that are given here weren't tested themselves, and neither they nor the methods' agreement should be read as a forecast of whether or where a film grows. Each surface is one small, ideal patch, which is taken to stay as it is. A rate is that of the most reactive site that was found, however scarce, so a face with few such sites can seem as reactive as one with many. Steps, grain boundaries, dirt, later reactions, the precursor's decomposition in the gas and the growth of nuclei are left out, so a ratio of first steps' rates isn't a film's selectivity. This method's transition states missed our check against measurements: r²SCAN+rVV10 put 18 of 19, mostly of small molecules on silicon and metals, lower against the gas than experiments do, and was off by 0.38 eV on average (76% of their mean size, or 3.7 decades in a rate at 250 °C), and rev-vdW-DF2 by 0.30 eV (59%). A second check judged r²SCAN+rVV10's mean errors by pass marks that we fixed beforehand. Its measurements are mostly of small molecules, and its desorptions mostly of weakly bound ones, near 200 K. The 55 free-energy barriers to desorption from metals were 22% off, mostly too high, which passes, but is no better than guessing one value for all (rev-vdW-DF2 was 30% off, mostly too low, and misses). Without Au and Ag r²SCAN+rVV10's error is 32%, which would miss. The 31 on bare oxides and graphite were 18% off, which passes (rev-vdW-DF2 was 29% off, and misses). The 20 prefactors of desorption were 1.5 decades off, mostly too high, which only just passes, but is no better than guessing one value for all. The 16 free-energy barriers to a first reaction on metals were 26% off, mostly too low, which misses (rev-vdW-DF2 was 26% off, mostly too low, and misses). The 14 free-energy barriers to a layer's decomposition on metals were 51% off, mostly too high, which misses, and is no better than guessing one value for all (rev-vdW-DF2 was 50% off, and misses). The worst was four times too high, in a perfect layer that left its fragments no free site, and 3 more layers gave no value. The 10 chances that a precursor reacts at a collision were 4.2 decades off, too high in 8, which misses, and is no better than guessing one value for all (rev-vdW-DF2 was 4.0 decades off, too high in 8, and misses). About half of those references are our estimates from the dose that saturates a face, whereas the calculation is for its best site. The 12 chances that H₂ or CH₄ reacts at a collision with a metal were 1.6 decades off, too high in 12, which passes (rev-vdW-DF2 was 1.0 decades off, too high in 10, and passes). The 43 full layers' densities were 27% off, which misses. On metals the outcome was right for 42 of 43 molecules that react on heating, and 18 of 27 that leave whole, which misses. Another 5 of its slowest cases hadn't ended. No rate was checked for a precursor of Mo, Ru or Hf, on a native oxide, or for any precursor on a layer.", "definitions": "Energies are electronic ones, in eV, with no zero-point term. A binding energy, a top and a reaction energy count from the surface and the molecule apart, and are negative where they lie lower. A reaction's top is its highest saddle, or what stands in for one, and its products may lie higher still. Its barrier is that top above the whole molecule's bound state, as it's given. No barrier was searched between that state and the gas or a path's start, so the desorption barrier is taken as the binding's size. A reaction's values are those of the site where its path was followed, and its product may lie lower at another. A table of the fastest reaction's rates takes each method's own fastest at each temperature. Where an earlier saddle is given, though, it does lie between the gas and the bound state, and the top is the highest after it. But on a layer each reaction's way in from the gas was followed too, and gives the top where it's the harder step. A layer's loss counts from the intact layer, with any co-reactant apart. It's that of one of the better-held molecules, so a weaker one may go sooner, and the last ones later. A method that has no value for it is given r²SCAN+rVV10's in the fates. Those and the uptakes are a freshly dosed layer's, before any co-reactant. A star marks what is bound to the surface, and ·H a molecule or ligand that has taken up a hydrogen.", "rates": {"about": "Rates are by transition-state theory, from each named method's energies on r²SCAN+rVV10's structures, with a value for each temperature. The spread is the range of the methods' logarithms. rev-vdW-DF2 and optB88-vdW are close kin, so their agreement shows little. Gases are ideal, with their translation, rigid rotation, symmetry number and spin. Calculated vibrations are r²SCAN+rVV10's harmonic ones, of the whole molecule and of the surface's light atoms that it engages. A small imaginary one counts as real, and any under 50 cm⁻¹ is raised to that. Vibrations from the clean face are r²SCAN+rVV10's harmonic ones for the same sort of state without the inhibitor, so they leave out any entropy that crowding takes. Estimated vibrations come from a rule of ours, which turns a gas's rigid motions into soft vibrations and is fitted to calculated ones, so their prefactors are only typical ones. On 919 calculated states, most of them outside that fit, it misses the free energy's thermal part by 12% on average (about 13-fold in a rate at 280 °C), and by far more with bulky ligands, so it's shifted to match a like calculated state where there is one. Every site is taken to cover 0.2 nm², to match the calculated one, to ignore its neighbours and to trap each molecule that strikes it while it's empty. Desorption follows from that by detailed balance. Where an earlier saddle lies between the gas and the bound molecule, desorption has to cross that too. “At once” marks a constant over kT/h, about 10¹³ s⁻¹, where this theory fails and no spread is given. A reaction's rate is how fast an unreacted site is converted for good, if that were its only reaction. A product can fall back until its by-product leaves, or until a further step uses it up, which is assumed to take a second. Only the time that a site spends unreacted is counted, so a rate can exceed that step's. A reaction with no barrier, whose product lies below the bound molecule, is taken straight from the gas, with no wait as that molecule, so its rate is an upper limit. A layer's group that leaves as a molecule counts as lost only once it's in the gas. An H atom that splits off an arriving molecule on a metal is assumed not to return. The rate includes the wait for a molecule, so it can't exceed the collisions, and methods that all reach that limit may still differ on the barrier. Tunnelling, other conformers and a weakly bound molecule's free gliding are left out, so the spread isn't the whole error. These are single steps on an ideal face, and not rates of growth.", "celsius": [250, 400, 550], "pressures_Pa": {"precursor": 10, "inhibitor": 100, "co-reactant": 100}}, "surfaces": {"Mo(110)": {"is": "bare Mo(110)", "work_function_eV": {"r²SCAN+rVV10": 4.74}}, "AlN": {"is": "AlN(0001), with NH₂ on three in four of the top Al atoms and NH₃ on the rest", "note": "The slab is undoped, so the field of the crystal's spontaneous polarisation isn't screened by carriers. Its lowest empty level lies at its back, which narrows its gap and can take an adsorbate's electron.", "slab's_band_edges_from_the_vacuum_eV": {"r²SCAN+rVV10": {"highest_filled": -5.23, "lowest_empty": -2.35}, "HSE06-D3(BJ)": {"highest_filled": -5.87, "lowest_empty": -2.41}}}}, "precursor_on_the_clean_surfaces": {"Mo(110)": {"cell": "1.12 nm², 64 atoms before the gas, 3×3 k-points and 540 eV", "doubts": ["Some of these results are doubtful; see the notes after them."], "whole_molecule": {"held_by": "4 bonds between its Mo and the face's Mo, 4 bonds between its O and the face's Mo and 5 bonds between its Cl and the face's Mo", "shortest_distances_Å": {"its Mo to the face's Mo": 2.39, "its O to the face's Mo": 1.91, "its Cl to the face's Mo": 2.51}, "its_most_stretched_bond": "Mo–Cl, by 27%", "bader_charge_of_the_bound_molecule_e": -2.42, "binding_energy_eV": {"r²SCAN+rVV10": -5.06, "rev-vdW-DF2": -4.54, "optB88-vdW": -4.52, "spread": "0.54 eV (11%)"}, "vibrations": "calculated", "desorption": {"log10_prefactor_per_second_at_400_C": 17.6, "log10_rate_constant_per_second": {"r²SCAN+rVV10": [-30.1, -19.5, -12.7], "rev-vdW-DF2": [-25.1, -9.5], "optB88-vdW": [-24.9, -15.4, -9.4]}}}, "fastest_reaction_by_r²SCAN+rVV10_at_400_C": {"equation": "MoO₂Cl₂ → MoO₂Cl* + Cl*", "doubts": ["Some of these results are doubtful; see the notes after them."], "sort": "scission of its Mo–Cl bond", "bader_charge_of_the_gas's_atoms_at_its_end_e": -2.71, "reaction_energy_eV": {"r²SCAN+rVV10": -5.98, "rev-vdW-DF2": -5.35, "optB88-vdW": -5.3, "spread": "0.68 eV (11%)"}, "vibrations": "calculated", "notes_on_the_results": {"doubts": ["No barrier was found on the path to its product, so its rate is an upper limit.", "Its reaction energy is that of a lower form of the product, to which no way was calculated."]}}, "other_reactions": [{"equation": "MoO₂Cl₂ → MoOCl* + O* + Cl*, in which further bonds part too", "doubts": ["Some of these results are doubtful; see the notes after them."], "r²SCAN+rVV10": {"reaction_energy_eV": -6.15}, "notes_on_the_results": {"doubts": ["Another proposed path, which might be lower, came to nothing in DFT.", "One of its bonds parts where no saddle was located, so its saddle is that of another stage.", "Bonds other than its own changed too, and the energies include that."]}}], "notes_on_the_results": {"doubts": ["The bound molecule has a bond far longer than in the gas (Mo–Cl, by 27%), so it's only loosely called whole.", "The single point of the bound molecule has a force of 0.18 eV/Å, where the run that made its structure had 0.02. That run had no spin, and the single point has moments."]}}, "AlN": {"cell": "1.00 nm², 144 atoms before the gas, 1×1 k-points and 540 eV", "doubts": ["Some of these results are doubtful; see the notes after them."], "whole_molecule": {"held_by": "1 bond between its Mo and the face's N, 3 hydrogen bonds between its O and the face's H and 3 hydrogen bonds between its Cl and the face's H", "shortest_distances_Å": {"its Mo to the face's N": 1.78, "its O to the face's H": 1.53, "its Cl to the face's H": 2.18}, "its_most_stretched_bond": "Mo–Cl, by 15%", "bader_charge_of_the_bound_molecule_e": -0.87, "binding_energy_eV": {"r²SCAN+rVV10": -0.87, "rev-vdW-DF2": -0.64, "optB88-vdW": -0.75, "HSE06-D3(BJ)": -1.11, "ωB97M-V": -0.66, "spread": "0.47 eV (54%)"}, "vibrations": "calculated and estimated", "desorption": {"log10_prefactor_per_second_at_400_C": 13.4, "log10_rate_constant_per_second": {"r²SCAN+rVV10": [9.6, 10.4, 11.0], "rev-vdW-DF2": [9.9, 10.7, 11.2], "optB88-vdW": [9.8, 10.6, 11.1], "HSE06-D3(BJ)": [8.7, 9.8, 10.5], "ωB97M-V": [8.6, 9.7, 10.3], "spread": [1.3, 1.0, 0.9]}}}, "fastest_reaction_by_r²SCAN+rVV10_at_400_C": {"equation": "N–H* + MoO₂Cl₂ → N–MoO₂Cl* + HCl", "doubts": ["Some of these results are doubtful; see the notes after them."], "sort": "exchange of its Cl with the face's N–H", "lengths_at_its_top_Å": {"N–H, parting": 1.03, "Mo–Cl, parting": 2.46, "Mo–N, forming": 2.08}, "reaction_energy_with_the_by_product_in_the_gas_eV": {"r²SCAN+rVV10": -0.24, "rev-vdW-DF2": -0.18, "optB88-vdW": -0.26, "HSE06-D3(BJ)": -0.52, "ωB97M-V": -0.23, "spread": "0.34 eV (142%)"}, "the_same_with_the_product_settled_to_a_lower_form_which_the_rates_do_not_use_eV": {"r²SCAN+rVV10": -0.38, "rev-vdW-DF2": -0.3, "optB88-vdW": -0.39, "HSE06-D3(BJ)": -0.65, "ωB97M-V": -0.42, "spread": "0.35 eV (92%)"}, "desorption_barrier_of_the_by_product_eV": {"r²SCAN+rVV10": 0.94, "rev-vdW-DF2": 0.84, "optB88-vdW": 0.87, "HSE06-D3(BJ)": 1.0, "ωB97M-V": 0.77, "spread": "0.23 eV (24%)"}, "vibrations": "calculated", "log10_prefactor_per_second_at_400_C": 13.4, "notes_on_the_results": {"doubts": ["Its saddle is very loose, or another motion's.", "At its path's end the HCl has given its proton to another atom, so its desorption energy includes its forming again.", "A path with a saddle 0.17 eV lower was passed over, for its poorer product or its other stages."]}}, "other_reactions": [{"equation": "N–H* + MoO₂Cl₂ → N–MoOCl₂(OH)*", "doubts": ["Some of these results are doubtful; see the notes after them."], "r²SCAN+rVV10": {"earlier_saddle_on_the_way_to_the_bound_molecule_eV": -0.45, "reaction_energy_eV": -1.07}, "notes_on_the_results": {"doubts": ["At 400 °C its product mostly falls back.", "The bound molecule, or a like form of it, lies on its path, past a saddle at -0.45 eV in r²SCAN+rVV10. That saddle counts in the rate from the gas and in desorption, though another way in might be lower. The top that is given is the highest after it, and its vibrations are estimated.", "Its reaction energy is that of a lower form of the product, to which no way was calculated."]}}], "notes_on_the_results": {"doubts": ["2 of the face's protons moved to, or well towards, another atom under the bound molecule. The binding includes that, and no barrier to it was searched for."]}}}, "inhibitor_on_the_clean_surfaces": {"Mo(110)": {"cell": "1.12 nm², 64 atoms before the gas, 3×3 k-points and 540 eV", "whole_molecule": {"held_by": "2 bonds between its O and the face's Mo", "shortest_distances_Å": {"its O to the face's Mo": 2.25}, "its_most_stretched_bond": "P–O, by 4%", "bader_charge_of_the_bound_molecule_e": -0.18, "binding_energy_eV": {"r²SCAN+rVV10": -2.02, "rev-vdW-DF2": -1.75, "optB88-vdW": -1.84, "spread": "0.27 eV (13%)"}, "vibrations": "calculated", "desorption": {"log10_prefactor_per_second_at_400_C": 18.7, "log10_rate_constant_per_second": {"r²SCAN+rVV10": [-0.3, 3.9, 6.6], "rev-vdW-DF2": [2.2, 5.9, 8.2], "optB88-vdW": [1.3, 5.2, 7.7], "spread": [2.5, 2.0, 1.6]}}}, "fastest_reaction_by_r²SCAN+rVV10_at_400_C": {"equation": "BuPO₃H₂ → O₂P(OH)Bu* + H*, by O–H scission", "doubts": ["Some of these results are doubtful; see the notes after them."], "sort": "scission of its O–H bond", "lengths_at_its_top_Å": {"O–H, parting": 1.22}, "bader_charge_of_the_gas's_atoms_at_its_end_e": -1.27, "barrier_eV": {"r²SCAN+rVV10": 0.14, "rev-vdW-DF2": 0.13, "optB88-vdW": 0.14, "spread": "0.01 eV (7%)"}, "reaction_energy_eV": {"r²SCAN+rVV10": -3.9, "rev-vdW-DF2": -3.47, "optB88-vdW": -3.57, "spread": "0.43 eV (11%)"}, "vibrations": "calculated", "log10_prefactor_per_second_at_400_C": 12.9, "notes_on_the_results": {"doubts": ["Its reaction energy is that of a lower form of the product, to which no way was calculated."]}}, "log10_rate_of_the_fastest_reaction_per_site_per_second": {"r²SCAN+rVV10": [5.3, 5.2, 5.2], "rev-vdW-DF2": [5.3, 5.2, 5.2], "optB88-vdW": [5.3, 5.2, 5.2], "spread": [0.0, 0.0, 0.0]}, "other_reactions": [{"equation": "BuPO₃H₂ → C₄H₁₀O₃P* + H*, by C–H scission", "doubts": ["Some of these results are doubtful; see the notes after them."], "r²SCAN+rVV10": {"reaction_energy_eV": -2.58}, "notes_on_the_results": {"doubts": ["Its reaction energy is that of a lower form of the product, to which no way was calculated."]}}, {"equation": "BuPO₃H₂ → PC₄H₁₁O₂* + O*", "doubts": ["Some of these results are doubtful; see the notes after them."], "r²SCAN+rVV10": {"reaction_energy_eV": -3.51}, "notes_on_the_results": {"doubts": ["Its reaction energy is that of a lower form of the product, to which no way was calculated."]}}]}, "AlN": {"cell": "1.00 nm², 144 atoms before the gas, 1×1 k-points and 540 eV", "whole_molecule": {"held_by": "2 hydrogen bonds between its H and the face's N and 2 hydrogen bonds between its O and the face's H", "shortest_distances_Å": {"its H to the face's N": 1.69, "its O to the face's H": 1.86}, "its_most_stretched_bond": "O–H, by 6%", "bader_charge_of_the_bound_molecule_e": -0.12, "binding_energy_eV": {"r²SCAN+rVV10": -1.08, "rev-vdW-DF2": -0.94, "optB88-vdW": -1.06, "HSE06-D3(BJ)": -1.07, "ωB97M-V": -1.01, "spread": "0.14 eV (13%)"}, "vibrations": "calculated", "desorption": {"log10_prefactor_per_second_at_400_C": 19.9, "log10_rate_constant_per_second": {"r²SCAN+rVV10": [10.3, 12.4, "at once"], "rev-vdW-DF2": [11.6, "at once", "at once"], "optB88-vdW": [10.5, 12.6, "at once"], "HSE06-D3(BJ)": [10.4, 12.5, "at once"], "ωB97M-V": [10.9, 12.9, "at once"], "spread": [1.3, null, null]}}}, "fastest_reaction_by_r²SCAN+rVV10_at_400_C": {"equation": "BuPO₃H₂ → PC₄H₁₀O₃* + H*", "doubts": ["Some of these results are doubtful; see the notes after them."], "sort": "a reaction in which its O–H bond parts", "bader_charge_of_the_gas's_atoms_at_its_end_e": -0.33, "reaction_energy_eV": {"r²SCAN+rVV10": -1.56, "rev-vdW-DF2": -1.42, "optB88-vdW": -1.62, "HSE06-D3(BJ)": -1.59, "ωB97M-V": -1.51, "spread": "0.20 eV (13%)"}, "vibrations": "calculated", "notes_on_the_results": {"doubts": ["No barrier was found on the path to its product. By r²SCAN+rVV10 at 400 °C its product mostly falls back, so its rate rests on the assumed further step, and would be higher if that is quicker.", "On its path the molecule comes near its periodic image, so the values include that contact."]}}, "log10_rate_of_the_fastest_reaction_per_site_per_second": {"r²SCAN+rVV10": [-0.5, -3.6, -5.6], "rev-vdW-DF2": [-1.8, -4.7, -6.5], "optB88-vdW": [0.1, -3.2, -5.3], "HSE06-D3(BJ)": [-0.2, -3.5, -5.5], "ωB97M-V": [-1.0, -4.0, -6.0], "spread": [1.9, 1.5, 1.2]}, "other_reactions": [{"equation": "NH₂* + BuPO₃H₂ → O₂P(OH)Bu* + NH₃", "doubts": ["Some of these results are doubtful; see the notes after them."], "r²SCAN+rVV10": {"reaction_energy_with_the_by_product_in_the_gas_eV": -1.16}, "notes_on_the_results": {"doubts": ["Its saddle is that of one stage of the reaction, and wasn't joined to the reactants and the product, so a higher one may lie on the way."]}}]}}, "inhibitor_layers": {"Mo(110)": {"form": "a layer of PC₄H₁₀O₃ from BuPO₃H₂, held by O–Mo bonds (BuPO₃H₂ → PC₄H₁₀O₃* + ½ H₂)", "doubts": ["Some of these results are doubtful; see the notes after them."], "height_Å": 8.9, "bonds_to_the_face": {"O–Mo": {"for_each_molecule": 2.8, "mean_Å": 2.26}}, "share_of_the_face_hidden_from_above": 1.0, "widest_opening_from_above_Å": 0.0, "widest_opening_with_one_missing_Å": 0.2, "energy_of_adding_the_first_eV": {"r²SCAN+rVV10": -3.11, "rev-vdW-DF2": -2.81, "optB88-vdW": -2.94, "spread": "0.30 eV (10%)"}, "loss_by_heat": {"equation": "2 PC₄H₁₀O₃* → PC₄H₁₀O₂* + PC₄H₉O₃* + HO*", "doubts": ["An acid's layer on a metal may also decompose by C–H scission, which wasn't searched, and so may go far sooner than this.", "Some of these results are doubtful; see the notes after them."], "top_eV": {"r²SCAN+rVV10": 1.62, "rev-vdW-DF2": 1.46, "optB88-vdW": 1.65, "spread": "0.19 eV (12%)"}, "reaction_energy_eV": {"r²SCAN+rVV10": 0.24, "rev-vdW-DF2": 0.19, "optB88-vdW": 0.3, "spread": "0.11 eV (46%)"}, "vibrations": "calculated and estimated", "log10_rate_of_crossing_its_top_per_molecule_per_second": {"r²SCAN+rVV10": [-1.7, 1.7, 3.8], "rev-vdW-DF2": [-0.3, 2.8, 4.7], "optB88-vdW": [-2.1, 1.4, 3.6], "spread": [1.8, 1.4, 1.1]}, "notes_on_the_results": {"doubts": ["By r²SCAN+rVV10 at 400 °C its product mostly falls back, so its rate of crossing is an upper limit on its decomposing by this path.", "In 2 PC₄H₁₀O₃* → PC₄H₁₀O₂* + PC₄H₉O₃* + HO* nothing was followed to the gas. Its products lie where the path ended, which may be far above their lowest places. So the molecule may decompose nearly as fast as it crosses that top.", "No result was reached for P–C scission, which might be fast."]}}, "loss_by_H₂": {"equation": "C₄H₁₀O₃P* + H₂ → BuPO₃H₂ + H*", "doubts": ["Some of these results are doubtful; see the notes after them."], "top_eV": {"r²SCAN+rVV10": 1.08, "rev-vdW-DF2": 1.14, "optB88-vdW": 1.25, "spread": "0.17 eV (16%)"}, "reaction_energy_with_the_by_product_in_the_gas_eV": {"r²SCAN+rVV10": 1.15, "rev-vdW-DF2": 0.74, "optB88-vdW": 1.12, "spread": "0.41 eV (36%)"}, "vibrations": "calculated", "log10_rate_per_molecule_per_second": {"r²SCAN+rVV10": [-6.6, -4.2, -2.8], "rev-vdW-DF2": [-7.2, -4.7, -3.2], "optB88-vdW": [-8.3, -5.5, -3.8], "spread": [1.7, 1.3, 1.0]}, "notes_on_the_results": {"doubts": ["Another proposed path, which might be lower, came to nothing in DFT.", "A stretch of its way has no located saddle, and a higher one may lie there.", "This is of H₂'s binding. No bound state of the whole molecule was found.", "The layer is crowded, in that its weakest molecule gains 1.9 eV less than a lone one in r²SCAN+rVV10. Any one molecule's loss can relieve that, so a fast loss may only thin the layer."]}}, "notes_on_the_results": {"doubts": ["The program warned of the cell with 10 molecules (density in vacuum)."]}}, "AlN": {"form": "a layer of PC₄H₁₀O₃ and H from BuPO₃H₂ (BuPO₃H₂ → PC₄H₁₀O₃* + H*)", "molecules_in_the_cell": 4, "molecules_per_nm2": 4.0, "height_Å": 8.2, "hydrogen_bonds": {"the face's N–H to its O": {"for_each_molecule": 2.8, "mean_Å": 1.83}}, "share_of_the_face_hidden_from_above": 0.98, "widest_opening_from_above_Å": 0.9, "widest_opening_with_one_missing_Å": 3.4, "face's_protons_left_in_the_cell": {"N–H": 30}, "energy_of_adding_the_first_eV": {"r²SCAN+rVV10": -1.61, "rev-vdW-DF2": -1.46, "optB88-vdW": -1.66, "HSE06-D3(BJ)": -1.65, "ωB97M-V": -1.53, "spread": "0.20 eV (12%)"}, "notes_on_the_results": {"doubts": ["By r²SCAN+rVV10 this form wouldn't be taken up in 100 s at 100 Pa and then stay for a second, between 100 and 300 °C, so the layer may not form."]}}}, "precursor_on_a_full_layer": {"Mo(110)": {"note": "These take the layer as given, though r²SCAN+rVV10 doesn't show it to stay at 400 or 550 °C.", "cell": "1.54 nm², with 250 atoms in the slab and its layer, 2×2 k-points and a cutoff of 540 eV", "doubts": ["Some of these results are doubtful; see the notes after them."], "whole_molecule": {"held_by": "the charge that it has traded with the surface, with no bond or hydrogen bond, going by distances", "shortest_distances_Å": {"its Mo to an inhibitor's C": 3.59}, "height_of_its_Mo_above_the_undisturbed_layer's_highest_heavy_atom_Å": 2.9, "bader_charge_of_the_bound_molecule_e": -0.41, "binding_energy_eV": {"r²SCAN+rVV10": -0.76, "rev-vdW-DF2": -0.65, "optB88-vdW": -0.79, "spread": "0.14 eV (18%)"}, "vibrations": "estimated", "desorption": {"log10_prefactor_per_second_at_400_C": 16.4, "log10_rate_constant_per_second": {"r²SCAN+rVV10": [10.5, 11.9, 12.7], "rev-vdW-DF2": [11.5, 12.7, "at once"], "optB88-vdW": [10.2, 11.6, 12.5], "spread": [1.3, 1.1, null]}}}, "fastest_reaction_by_r²SCAN+rVV10_at_400_C": {"equation": "[C₄H₉O₃P]H* + MoO₂Cl₂ → [C₄H₉O₃P]MoOCl₂(OH)*, where the inhibitor's group is in square brackets", "doubts": ["Its way in between the inhibitors wasn't followed all the way from the gas, and may have a higher point.", "Some of these results are doubtful; see the notes after them."], "sort": "an attack at the inhibitor's own O–H", "lengths_at_its_top_Å": {"O–H, parting": 2.21, "H–O, forming": 0.97, "Mo–O, forming": 2.65}, "barrier_eV": {"rev-vdW-DF2": 3.08, "optB88-vdW": 3.02}, "top_eV": {"rev-vdW-DF2": 2.43, "optB88-vdW": 2.23}, "reaction_energy_eV": {"r²SCAN+rVV10": -0.56, "rev-vdW-DF2": -0.36, "optB88-vdW": -0.57, "spread": "0.21 eV (37%)"}, "vibrations": "estimated", "log10_prefactor_per_second_at_400_C": 11.5, "notes_on_the_results": {"doubts": ["Other bonds changed too, or an inhibitor was pushed up, and the energies include that."]}}, "log10_rate_of_the_fastest_reaction_per_site_per_second": {"rev-vdW-DF2": [-25.2, -19.9, -16.4], "optB88-vdW": [-23.3, -18.4, -15.2]}, "notes_on_the_results": {"doubts": ["The bound precursor is partly or wholly an ion, with no bond to the face or the layer. Such ions repel, so this binding holds only for about one to a cell, and doesn't show that they would fill the sites. No hybrid checked that transfer of charge, which semilocal functionals tend to overstate."]}}, "AlN": "It wasn't calculated, since this layer isn't shown to stay at any of these temperatures, by any of the methods."}, "precursor_on_a_layer_with_one_molecule_missing": {"Mo(110)": {"note": "These take the layer as given, though r²SCAN+rVV10 doesn't show it to stay at 400 or 550 °C.", "cell": "1.54 nm², with 232 atoms in the slab and its layer, 2×2 k-points and a cutoff of 540 eV", "doubts": ["Some of these results are doubtful; see the notes after them."], "not_searched": ["The products of scission of its Mo–O bond didn't keep their bonds as DFT relaxed them."], "whole_molecule": {"held_by": "the charge that it has traded with the surface, with no bond or hydrogen bond, going by distances", "shortest_distances_Å": {"its Mo to an inhibitor's H": 3.08}, "height_of_its_Mo_above_the_undisturbed_layer's_highest_heavy_atom_Å": 0.9, "bader_charge_of_the_bound_molecule_e": -0.6, "binding_energy_eV": {"r²SCAN+rVV10": -1.17, "rev-vdW-DF2": -0.96, "optB88-vdW": -1.19, "spread": "0.23 eV (20%)"}, "vibrations": "estimated", "desorption": {"log10_prefactor_per_second_at_400_C": 16.4, "log10_rate_constant_per_second": {"r²SCAN+rVV10": [6.5, 8.8, 10.1], "rev-vdW-DF2": [8.6, 10.4, 11.4], "optB88-vdW": [6.4, 8.6, 10.0], "spread": [2.2, 1.8, 1.4]}}}, "fastest_reaction_by_r²SCAN+rVV10_at_400_C": {"doubts": ["Its top is a structure with the whole precursor held where its way in between the inhibitors was hardest in the learned potential.", "Some of these results are doubtful; see the notes after them."], "sort": "scission of its Mo–Cl bond", "barrier_eV": {"r²SCAN+rVV10": 1.4, "rev-vdW-DF2": 1.83}, "top_eV": {"r²SCAN+rVV10": 0.23, "rev-vdW-DF2": 0.88, "optB88-vdW": 0.66, "spread": "0.65 eV (283%)"}, "reaction_energy_eV": {"r²SCAN+rVV10": -1.74, "rev-vdW-DF2": -0.83, "optB88-vdW": -0.81, "spread": "0.93 eV (53%)"}, "vibrations": "from the clean face and estimated", "log10_prefactor_per_second_at_400_C": 11.8, "notes_on_the_results": {"doubts": ["A constrained structure stands in for its transition state, so its rate is rough.", "The search met a form of the layer that lies 0.32 eV below the one that it was given, and its energies count from that.", "Other bonds changed too, or an inhibitor was pushed up, and the energies include that."]}}, "log10_rate_of_the_fastest_reaction_per_site_per_second": {"r²SCAN+rVV10": [-3.7, -3.1, -4.1], "rev-vdW-DF2": [-10.0, -8.7, -9.6], "optB88-vdW": [-8.0, -8.8, -8.6], "spread": [6.3, 5.7, 5.5]}, "notes_on_the_results": {"doubts": ["The bound precursor is partly or wholly an ion, with no bond to the face or the layer. Such ions repel, so this binding holds only for about one to a cell, and doesn't show that they would fill the sites. No hybrid checked that transfer of charge, which semilocal functionals tend to overstate.", "The search met a form of the layer that lies 0.32 eV below the one that it was given, and its energies count from that."]}}, "AlN": "It wasn't calculated, since this layer isn't shown to stay at any of these temperatures, by any of the methods."}, "comparison": {"about": "These are calculated steps on ideal slabs, and no forecast of whether or where a film grows, even where the methods agree. A rule that we built on such steps called 22 of 50 published cases of selective deposition rightly (44%), where always saying “no selectivity” gets 25. What follows comes from the same states as the rates above. The precursor's uptake is how often an empty site gains it for at least a second. Where the bound molecule stays that long, every collision is assumed to count, less any that a calculated saddle before that state turns back. Otherwise it's the collisions times the chance of its likeliest reaction that leaves its central atom there. It has a range where a product can fall back or carry that atom off, or where the whole molecule, if it ignored its neighbours, would fill most sites but leaves within a second, as the further step that uses that state up takes a second or no time. Where r²SCAN+rVV10 has a by-product leave within that second, its calculated exit is the further step, and gives no range. By our own criterion the inhibitor stays where a lone molecule takes the layer's form within 100 s at 100 Pa, and then can't return to the gas within a second. A form that loses an H to a metal, or an acidic one to a bare metallic nitride's N or a metal's adsorbed O (whose hop to the metal is assumed), stays instead unless it's over 0.2 eV uphill in free energy, with that H adsorbed or gone as H₂ at 0.1 Pa, and always where we lack the H's energy. The layer is then taken to be complete, unless heat removes one of its molecules, or takes one over the top of a scission on a metal (other than a β hydrogen's), within a second, which may only thin it, and the precursor then has no rate. Nor has it where a form that wouldn't last crosses such a top, or loses one of two fragments other than H, sooner than it returns to the gas. Otherwise, where no form stays the surface is taken to be clean, though a few molecules may still break there, and where only another form does, whose layer wasn't calculated, the precursor has no rate. A layer is full by our own cut-off on what a further molecule gains, and a missing molecule's site is as it was before the inhibitor came. Further bonds, cross-links and reactions of a molecule's leftover ligands are left out, and only a few sorts of loss were searched. A form that has given off a by-product is assumed not to return, though on a hydroxylated oxide it might, by taking a neighbouring OH's proton.", "the_inhibitor's_fate": {"Mo(110)": {"note": "These leave out a possible way of decomposing, which wasn't searched.", "r²SCAN+rVV10": ["stays", "thins or decomposes", "thins or decomposes"], "rev-vdW-DF2": ["stays but may not fill its layer", "thins or decomposes", "thins or decomposes"], "optB88-vdW": ["stays", "thins or decomposes", "thins or decomposes"]}, "AlN": {"r²SCAN+rVV10": ["doesn't stay", "doesn't stay", "doesn't stay"], "rev-vdW-DF2": ["doesn't stay", "doesn't stay", "doesn't stay"], "optB88-vdW": ["doesn't stay", "doesn't stay", "doesn't stay"], "HSE06-D3(BJ)": ["doesn't stay", "doesn't stay", "doesn't stay"], "ωB97M-V": ["doesn't stay", "doesn't stay", "doesn't stay"]}}, "log10_of_the_precursor's_uptake_on_Mo(110)_over_that_on_AlN": {"without the inhibitor": {"r²SCAN+rVV10": ["2.1 to 5.4", "2.9 to 5.5", "3.4 to 5.5"], "rev-vdW-DF2": ["3.9 to 7.1", "4.4 to 6.8", "4.6 to 6.6"], "optB88-vdW": ["3.0 to 6.0", "3.7 to 5.9", "4.0 to 5.9"], "spread": [1.8, 1.5, 1.2]}}, "at_400_C": {"the inhibitor": "By r²SCAN+rVV10, on Mo(110) the inhibitor thins or decomposes, and on AlN it doesn't stay. On Mo(110) heat breaks up a better-held molecule of the layer in very roughly 10^-2 s (2 PC₄H₁₀O₃* → PC₄H₁₀O₂* + PC₄H₉O₃* + HO*, +0.2 eV), though its fragments may rejoin. What that leaves can differ from the calculated gap.", "without the inhibitor": "By r²SCAN+rVV10, on Mo(110) the precursor binds by 5.1 eV and stays, and is assumed to be taken up at every collision, which is an upper limit, as any barrier on its way in is left out. On Mo(110) its bound state already has a bond far longer than in the gas, and so is partly reacted. On AlN the precursor is taken up by reacting (N–H* + MoO₂Cl₂ → N–MoO₂Cl* + HCl), at about 10^-1 s⁻¹, or at about 10^1 s⁻¹ if the product of another path (N–H* + MoO₂Cl₂ → N–MoOCl₂(OH)*), which can fall back, is used up at once. On AlN part of that reaction's way has no calculated top, so the rate may be too high. On AlN that reaction may have an easier way than the one that is given, so the rate may be too low. Its calculated uptake is at least tenfold faster on Mo(110) by all 3 methods."}}, "run_times": {"about": "Measured hours of all the calculations that this pair draws on, most of which other records share. A card is a GPU.", "programs": ["dft", "dft", "PET-MAD-S 1.6.0", "dft-python", "simple-dftd3 1.7"], "r²SCAN+rVV10": {"core_hours": 2945.52, "card_hours": 0.84}, "rev-vdW-DF2": {"core_hours": 267.71}, "optB88-vdW": {"core_hours": 328.57}, "HSE06-D3(BJ)": {"core_hours": 0.96, "card_hours": 0.11}, "ωB97M-V": {"core_hours": 4.96, "card_hours": 0.2}, "searches, and other runs": {"core_hours": 1008.04, "card_hours": 0.26}}}